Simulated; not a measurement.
{"formula": "C14H13BrHgI2N4", "space_group": "P-1", "property": "orbital make-up of the electronic states", "method": {"name": "r²SCAN+rVV10, with Löwdin's projections of the states", "program": "our DFT code", "known_error": "In our tests on 61 crystals, our DFT code and VASP agreed within 0.05 eV on a centre and 1 point on a share nine times in ten, but another choice of orbitals often changes a share by 10 to 60% of itself, and typically moves a centre by 0.1 eV, or by 0.3 for an early metal's d and 0.7 for a metal's p."}, "notes": ["Our DFT code projects the states on free atoms' orbitals, made orthogonal by Löwdin's method, and our own script averages over energy, so counts and shares are approximate.", "A shell's centre is the mean energy of the middle 80% of its filled states, over all its element's atoms, and its marks are the means around their 10% and 90% points. Its count includes its share of the bonds, so a formally empty shell has one too.", "What a shell has below the lowest energy that is counted, as in the 2s bands of N, O and F, is left out, so its count can be short.", "Energies are from the valence-band top, and states are counted down to −12 eV, or −17 for Hg 5d. A shell may have gaps between its marks, so its centre is a mean and needn't be a level. Weight in a distant band can pull a mark far out, and the centre too.", "The shares of the highest filled and the lowest empty state are means over any states that are degenerate with them. Those within 0.3 eV can differ, since a flatter band nearby can outweigh that state.", "These states are calculated without spin–orbit coupling, which would split Br 4p, Hg 5d and I 5p.", "The remaining notes are on the crystal's structure and ground state.", "In a crystal of molecules, the gap in r²SCAN+rVV10 was typically 35 to 45% narrower than by G₀W₀ in our tests.", "With spin–orbit coupling a gap in r²SCAN+rVV10 is usually too narrow, so it needn't be nearer the real one than the gap without."], "caution": "Some of these results are doubtful; see the notes after them.", "values": {"filled_shells": {"Hg 5d": {"electrons_per_atom": 9.9, "centre_eV": -5.49, "lower_mark_eV": -6.0, "upper_mark_eV": -3.8}, "C 2p": {"electrons_per_atom": 2.7, "centre_eV": -4.98, "lower_mark_eV": -9.4, "upper_mark_eV": -0.7}, "N 2p": {"electrons_per_atom": 3.4, "centre_eV": -4.83, "lower_mark_eV": -9.9, "upper_mark_eV": -1.4}, "H 1s": {"electrons_per_atom": 0.7, "centre_eV": -6.11, "lower_mark_eV": -9.6, "upper_mark_eV": -3.5}, "I 5p": {"electrons_per_atom": 5.6, "centre_eV": -0.66, "lower_mark_eV": -2.5, "upper_mark_eV": -0.1}, "Br 4p": {"electrons_per_atom": 5.0, "centre_eV": -2.28, "lower_mark_eV": -5.4, "upper_mark_eV": -0.6}}, "shares_within_0.3_eV_of_the_valence_band_top_percent": {"I 5p": 66, "C 2p": 25, "N 2p": 3, "Br 4p": 2, "Hg 5d": 2, "the rest": 1}, "shares_within_0.3_eV_of_the_conduction_band_bottom_percent": {"I 5p": 26, "C 2p": 8, "N 2p": 6, "H 1s": 2, "the rest": 58}, "shares_of_the_highest_filled_state_percent": {"I 5p": 60, "C 2p": 31, "N 2p": 4, "Br 4p": 2, "Hg 5d": 1, "the rest": 1}, "shares_of_the_lowest_empty_state_percent": {"I 5p": 26, "C 2p": 9, "N 2p": 6, "H 1s": 1, "the rest": 57}}, "structure": {"cell": {"a": 8.352, "b": 9.097, "c": 12.141, "alpha": 102.41, "beta": 95.3, "gamma": 91.39}, "sites": [["Hg", "2i", 0.0701, 0.1816, 0.1718], ["C", "2i", 0.0401, 0.3694, 0.6158], ["C", "2i", 0.0618, 0.5354, 0.3255], ["C", "2i", 0.1288, 0.6041, 0.6354], ["C", "2i", 0.1534, 0.5808, 0.9486], ["C", "2i", 0.2512, 0.8105, -0.0027], ["C", "2i", 0.2849, 0.5816, 0.0247], ["C", "2i", 0.2947, 0.4086, 0.5278], ["C", "2i", 0.3692, 0.8524, 0.3133], ["C", "2i", 0.3688, 0.8451, 0.4261], ["C", "2i", 0.413, 0.3221, 0.5876], ["C", "2i", 0.4133, 0.3191, 0.7016], ["C", "2i", 0.4805, 0.7698, 0.2494], ["C", "2i", 0.4774, 0.7612, 0.477], ["C", "2i", 0.4913, 0.7828, 0.1287], ["N", "2i", -0.0053, 0.6108, 0.6853], ["N", "2i", 0.1338, 0.7245, 0.9328], ["N", "2i", 0.1601, 0.4596, 0.5911], ["N", "2i", 0.3452, 0.7282, 0.0546], ["H", "2i", 0.0385, 0.2485, 0.5898], ["H", "2i", 0.0729, 0.4876, 0.9053], ["H", "2i", 0.1709, 0.5618, 0.2909], ["H", "2i", 0.2038, 0.6993, 0.6284], ["H", "2i", 0.2477, 0.3384, 0.4458], ["H", "2i", 0.2719, 0.9299, 0.0044], ["H", "2i", 0.2856, 0.9213, 0.2757], ["H", "2i", 0.3389, 0.4939, 0.0611], ["H", "2i", 0.3276, 0.3826, 0.7526], ["H", "2i", 0.3532, 0.5086, 0.5099], ["H", "2i", 0.408, 0.2795, 0.9059], ["H", "2i", 0.4814, 0.765, 0.5672], ["H", "2i", 0.4874, 0.0995, 0.8748], ["I", "2i", 0.0749, 0.0861, 0.816], ["I", "2i", 0.3937, 0.2403, 0.1801], ["Br", "2i", 0.2217, 0.9567, 0.5181]], "relaxed_in": "r²SCAN+rVV10", "starting_structure": "a measured one from the Crystallography Open Database"}, "ground_state": {"method": "r²SCAN+rVV10", "program": "our DFT code", "energy_above_hull_meV_per_atom": 257, "magnetic_order": "none"}, "notes_on_the_results": {"notes": ["The rest of the states lies in shells that aren't named, such as most elements' outer s, or in no orbital, as between the atoms. At the conduction-band bottom it is so large that the named shells are a poor description. Most metals' empty p shells aren't projected on, so their neighbours' counts and shares take in part of that weight.", "The remaining notes are on the crystal's structure and ground state.", "The ground state's band edges weren't searched for again with spin–orbit coupling, so its gap with that may be too wide."]}, "run_times": {"this_property": ["Our DFT code, r²SCAN+rVV10 single point with density of states (70 atoms, 3×3×3 k-mesh, 245-point k-mesh for the density of states): 10 min on 16 vCPUs (Intel Xeon)."]}}